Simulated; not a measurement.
{"formula": "RbSrVCl6", "space_group": "P312", "property": "magnetic ground state among collinear orders", "method": {"name": "r²SCAN+U+rVV10 (U = 1 eV on V)", "program": "dft", "known_error": "On oxides and halides with a U in our tests, it told rightly whether a magnet has a net moment or is an antiferromagnet in 158 of 184, missed measured ordered moments by 0.3 μB on average, and gave an order to 10 of 11 that really have none. Its competing phases and elements may have used any of our builds. Put on one zero, their energies agreed within 0.13 meV per atom in nine of ten, but about one magnetic run in fifty ended in another state."}, "notes": ["The moments are spins alone, and a site's is that within a sphere whose radius is about 0.4 of its atom's shortest bond.", "In our tests on five chlorides and bromides, the gap in r²SCAN with a U was up to 1.5 eV too narrow."], "caution": "Some of these results are doubtful; see the notes after them.", "structure": {"cell": {"a": 6.986, "c": 6.704}, "sites": [["Rb", "1a", 0, 0, 0], ["Sr", "1d", "1/3", "2/3", 0.5], ["V", "1f", "2/3", "1/3", 0.5], ["Cl", "6l", 0.3908, 0.0504, 0.7092]], "relaxed_in": "r²SCAN+U+rVV10 (U = 1 eV on V)", "starting_structure": "a calculated one from the Alexandria database"}, "values": {"magnetic_order": "ferromagnetic", "kind_of_order_is_decided_in_this_method": false, "net_moment_μB_per_formula_unit": 2.0, "magnetisation_T": 0.082, "site_moments_μB": {"V": 1.76}}, "ground_state": {"method": "r²SCAN+U+rVV10", "program": "dft", "energy_above_hull_meV_per_atom": 74}, "notes_on_the_results": {"notes": ["The lowest orders that were compared lie within 1 meV per magnetic atom of each other, so in this method the crystal would order only below about 10 K, if at all, unless other pairs of spins couple more strongly.", "The magnetic order is undecided, since the lowest states are too close to rank with confidence. One of them has opposed spins and no net moment, and the values are for another.", "This is the lowest state found from five collinear starts. With the full k-points, and relaxed only where that promised a gain, the best other state, in which the share of V–V pairs that are opposed is none at 6.70 Å and 2/3 at 6.99 Å, lies within 0.1 meV per V of it. The gap depends on the order: in r²SCAN+U+rVV10 and on the same k-points, another state, with opposed spins and no net moment, has a gap that is 0.07 eV wider.", "The electrons with a U may settle in several states, and this is the lowest that a search found in this cell."]}}